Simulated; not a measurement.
{"formula": "Sr3MnTa2O9", "space_group": "P-3m1", "property": "phonon spectrum", "method": {"name": "harmonic phonons by finite displacements in r²SCAN+U", "program": "Our DFT code for the forces and phonopy 4.13 for the interpolation, with our own scripts for the force constants and sums", "known_error": "In our tests of r²SCAN, 11 of 136 crystals with a measured structure had an imaginary mode, and in 7 crystals whose lowest mode was at 20i to 73i cm⁻¹, VASP's lay within 9 cm⁻¹ of it."}, "notes": ["The force constants are from frozen waves at 6 distinct wavevectors, on a superlattice that is at least 11 Å across.", "Its magnetic state has less symmetry than its space group, as has any distortion that comes with it, which can split modes, and where it makes two kinds of one named point, the softer is listed.", "The LO–TO splitting is from Born charges and ε∞ found by perturbation theory in our DFT code with PBEsol+U, on the crystal as relaxed in PBEsol+U, with a U of 3.9 eV on Mn, so the longitudinal modes and the highest frequency are less sure than the rest.", "The zone's boundary is listed only where a wave doubles the cell.", "The dispersion's lines are in the reciprocal axes of the conventional cell, and run from Γ up to the wave that doubles the primitive cell. A point with * is interpolated, which is least sure for the lowest branches, and can make a real mode imaginary. At ζ = 0 the longitudinal modes have their shift for that direction. The moments make some equivalent directions unlike. Each line is only one of those, and its indices don't say which.", "A negative frequency is an imaginary one.", "The values leave out spin–orbit coupling.", "The remaining notes are on the crystal's structure and ground state.", "In our tests on oxides of divalent Mn or Ni, the gap in r²SCAN with a U was mostly too narrow, by up to 1.8 eV.", "r²SCAN+U can choose the wrong magnetic order, or give one to a crystal that really has none."], "caution": "Some of these results are doubtful; see the notes after them.", "values": {"has_imaginary_modes": true, "most_imaginary_frequency_cm-1": -159, "most_imaginary_at": "A", "highest_frequency_cm-1": 879, "optical_frequencies_at_gamma_cm-1": [-116, -99, -93, -93, -25, -24, 59, 60, 67, 79, 80, 83, 87, 98, 98, 164, 164, 186, 197, 198, 212, 217, 229, 229, 247, 247, 269, 352, 352, 399, 399, 402, 416, 579, 579, 623, 635, 635, 677, 677, 850, 872], "frequencies_at_zone_boundary_cm-1": {"A": [-159, -158, -158, 56, 56, 57, 57, 69, 70, 70, 87, 97, 98, 99, 103, 103, 122, 122, 165, 177, 181, 182, 202, 203, 255, 255, 259, 259, 265, 309, 309, 390, 408, 408, 409, 411, 571, 571, 644, 644, 674, 674, 777, 835, 879], "M": [-145, 57, 57, 62, 68, 72, 73, 77, 80, 91, 92, 101, 102, 109, 109, 130, 148, 158, 163, 175, 196, 200, 221, 223, 227, 256, 294, 295, 305, 328, 330, 345, 353, 407, 410, 430, 564, 584, 592, 650, 672, 687, 804, 841, 852], "L": [-96, -57, 54, 59, 62, 64, 73, 81, 84, 86, 87, 87, 108, 120, 122, 125, 150, 160, 170, 177, 188, 209, 212, 218, 226, 256, 265, 276, 293, 329, 348, 351, 363, 404, 405, 426, 569, 572, 604, 636, 678, 687, 794, 839, 856]}, "dispersion_cm-1": {"(ζ, 0, 0)": {"ζ = 0": [-116, -99, -93, -89, -25, -24, 0, 0, 0, 60, 67, 79, 79, 83, 87, 92, 98, 130, 164, 173, 186, 198, 212, 217, 229, 229, 243, 247, 269, 352, 352, 380, 399, 399, 402, 416, 579, 623, 628, 635, 635, 677, 769, 850, 872], "ζ = 1/4*": [-134, -77, 36, 42, 50, 61, 68, 70, 78, 79, 82, 85, 89, 96, 97, 112, 115, 131, 162, 178, 193, 197, 207, 215, 227, 239, 253, 273, 287, 338, 343, 372, 387, 391, 415, 421, 572, 596, 611, 642, 667, 676, 785, 848, 862], "ζ = 1/2": [-145, 57, 57, 62, 68, 72, 73, 77, 80, 91, 92, 101, 102, 109, 109, 130, 148, 158, 163, 175, 196, 200, 221, 223, 227, 256, 294, 295, 305, 328, 330, 345, 353, 407, 410, 430, 564, 584, 592, 650, 672, 687, 804, 841, 852]}, "(ζ, ζ, 0)": {"ζ = 0": [-116, -99, -93, -89, -25, -24, 0, 0, 0, 60, 67, 79, 79, 83, 87, 92, 98, 130, 164, 173, 186, 197, 212, 217, 229, 229, 243, 247, 269, 352, 352, 380, 399, 399, 402, 416, 579, 623, 628, 635, 635, 677, 769, 850, 872], "ζ = 1/3*": [-78, -78, -64, 64, 64, 65, 67, 73, 73, 83, 96, 96, 114, 115, 118, 154, 157, 157, 193, 193, 197, 197, 216, 217, 274, 285, 289, 289, 309, 310, 317, 330, 330, 416, 416, 426, 563, 591, 591, 650, 650, 696, 813, 845, 845], "ζ = 1/2": [-145, 57, 57, 62, 68, 72, 73, 77, 80, 91, 92, 101, 102, 109, 109, 130, 148, 158, 163, 175, 196, 200, 221, 223, 227, 256, 294, 295, 305, 328, 330, 345, 353, 407, 410, 430, 564, 584, 592, 650, 672, 687, 804, 841, 852]}, "(0, 0, ζ)": {"ζ = 0": [-116, -99, -93, -93, -25, -24, 0, 0, 0, 59, 60, 79, 79, 83, 87, 98, 98, 135, 164, 164, 186, 197, 198, 212, 229, 229, 247, 247, 259, 352, 352, 384, 399, 399, 402, 418, 579, 579, 635, 635, 677, 677, 757, 850, 872], "ζ = 1/4*": [-147, -137, -137, -23, 34, 34, 62, 63, 70, 71, 71, 83, 83, 85, 93, 101, 101, 131, 172, 172, 182, 193, 212, 212, 222, 223, 257, 257, 263, 334, 334, 387, 403, 404, 404, 416, 575, 575, 639, 640, 676, 676, 766, 843, 876], "ζ = 1/2": [-159, -158, -158, 56, 56, 57, 57, 69, 70, 70, 87, 97, 98, 99, 103, 103, 122, 122, 165, 177, 181, 182, 202, 203, 255, 255, 259, 259, 265, 309, 309, 390, 408, 408, 409, 411, 571, 571, 644, 644, 674, 674, 777, 835, 879]}}, "density_of_states": {"bin_width_cm-1": 50, "percent_of_modes": [2, 22, 10, 9, 9, 8, 6, 4, 6, 0, 0, 5, 3, 5, 0, 2, 3, 2], "percent_imaginary": 4.9}, "mean_frequency_cm-1": null, "zero_point_energy_meV_per_atom": null, "vibrational_entropy_J_per_K_mol_atoms": null, "isochoric_heat_capacity_J_per_K_mol_atoms": null}, "structure": {"cell": {"a": 5.715, "c": 7.049}, "sites": [["Sr", "1a", 0, 0, 0], ["Sr", "2d", "1/3", "2/3", 0.338], ["Mn", "1b", 0, 0, 0.5], ["Ta", "2d", "1/3", "2/3", 0.8259], ["O", "3e", 0.5, 0, 0], ["O", "6i", 0.1717, 0.8283, 0.6779]], "relaxed_in": "r²SCAN+U (U = 1.7 eV on Mn)", "starting_structure": "a calculated one, made by putting other elements into a structure from the Materials Project or the Crystallography Open Database and relaxing it with the learned potential PET-OMat"}, "ground_state": {"method": "r²SCAN+U", "program": "our DFT code", "energy_above_hull_meV_per_atom": 0, "magnetic_order": "antiferromagnetic"}, "notes_on_the_results": {"notes": ["There are imaginary modes at 6 of the 6 wavevectors that were calculated. The lowest calculated mode is 159i cm⁻¹ at A. It has 100% of its kinetic energy on O, and moves the atoms mostly perpendicular to c. O moves furthest. So the crystal would distort at 0 K, unless zero-point motion prevents it. Heat can make such a structure stable, which harmonic phonons can't show.", "The optical frequencies at Γ are without the shift of the longitudinal modes, which takes none above the highest.", "The sums over the modes don't count as values, since they need every mode to be real. With every imaginary mode, which is 4.9% of all, taken as a real one of the same size, the sums over the zone give a mean frequency of 289 cm⁻¹, a zero-point energy of 53.7 meV per atom, and at 298 K an entropy of 27.8 and a heat capacity of 20.4 J/(K·mol of atoms). The lowest gap in the spectrum runs from 430 to 563 cm⁻¹.", "The forces are those of its calculated antiferromagnetic order at 0 K."]}, "run_times": {"this_property": ["Our DFT code, r²SCAN+U single point, 132 runs (spin-polarised): from 32 s (30 atoms, 64 k-points) to 1.9 min (60 atoms, 32 k-points) on 16 vCPUs (AMD EPYC), summing to 2.7 h.", "Our DFT code, PBEsol+U single point (30 atoms, 24 k-points, spin-polarised): 28 s on 4 vCPUs (AMD EPYC).", "Our DFT code, PBEsol+U single point (30 atoms, 96 k-points, spin-polarised): 20 s on 16 vCPUs (AMD EPYC).", "Our DFT code, PBEsol+U relaxation (30 atoms, 24 k-points, spin-polarised, 5 steps): 17 s on 16 vCPUs (AMD EPYC).", "Our DFT code, PBEsol+U single point with band energies, 3 runs (30 atoms, 96 k-points, spin-polarised): from 27 s (bands at 20 k-points) to 36 s (bands at 72 k-points) on 16 vCPUs (AMD EPYC), summing to 91 s.", "Our DFT code, PBEsol+U DFPT permittivity and Born charges with their ground state (30 atoms, 36 k-points, further k-points of its own for the field's response, spin-polarised): 96 s on 16 vCPUs (AMD EPYC).", "phonopy, phonon spectrum and thermal properties from given force constants (15 atoms): 5 s on 4 vCPUs (AMD EPYC).", "phonopy, phonon density of states from given force constants (15 atoms): 4 s on 4 vCPUs (AMD EPYC).", "phonopy, phonon dispersion from given force constants (15 atoms): 2 s on 4 vCPUs (AMD EPYC).", "Together these used 44 vCPU-hours."]}}